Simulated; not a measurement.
{"formula": "KGdGe2O6", "space_group": "C2/c", "property": "band gap", "method": {"name": "HSE06, without phonons or spin–orbit coupling", "program": "dft", "known_error": "In our tests on crystals other than halides to which it gave 4 to 6 eV, HSE06 missed 14 measured band gaps by 0.4 eV on average, nearly always too narrow, and 28 edges of absorption by as much, either way."}, "notes": ["HSE06 with spin–orbit coupling isn't set up here for magnets.", "The remaining notes are on the crystal's structure and ground state.", "r²SCAN can choose the wrong magnetic order, or give one to a crystal that really has none."], "structure": {"cell": {"a": 10.643, "b": 10.02, "c": 5.675, "beta": 103.46}, "sites": [["K", "4e", 0, 0.1777, 0.25], ["Gd", "4e", 0, 0.6123, 0.25], ["Ge", "8f", 0.2171, 0.0855, 0.7794], ["O", "8f", 0.1148, 0.4271, 0.142], ["O", "8f", 0.1541, 0.0166, 0.0188], ["O", "8f", 0.1486, 0.2401, 0.7117]], "relaxed_in": "r²SCAN", "starting_structure": "a calculated one from the Open Quantum Materials Database"}, "values": {"band_gap_eV": 5.39, "gap_type": "direct", "valence_top_at": "Γ", "conduction_bottom_at": "Γ", "least_direct_gap_eV": 5.39, "band_gap_with_spin_orbit_eV": null}, "ground_state": {"method": "r²SCAN", "program": "dft", "energy_above_hull_meV_per_atom": 4, "band_gap_eV": 4.2, "magnetic_order": "antiferromagnetic"}, "run_times": {"this_property": ["HSE06 single point with band energies (20 atoms, 24 k-points, bands at 3 k-points, spin-polarised): 1.8 min on 16 vCPUs (Intel Xeon)."]}}